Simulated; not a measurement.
{"formula": "Y2Hf4Al3N3", "space_group": "C2/c", "property": "magnetic ground state among collinear orders", "method": {"name": "r²SCAN", "program": "dft", "known_error": "On metals with no moment on V to Ni or in an f shell in our tests, it told rightly whether a magnet has a net moment or is an antiferromagnet in 4 of 7, gave moments to 7 of 18 that have no magnetic order, and made weak magnets' moments several times too large. Its competing phases and elements may have used any of our builds. Put on one zero, their energies agreed within 0.13 meV per atom in nine of ten, but about one magnetic run in fifty ended in another state."}, "notes": ["The moments are spins alone, and a site's is that within a sphere whose radius is about 0.4 of its atom's shortest bond.", "The values with spin–orbit coupling rest on a further run, with no atom moved and the spins started along c. All the others leave it out.", "The polarisation is averaged over about 0.1 eV.", "This is the lowest state found from two collinear starts."], "values": {"magnetic_order": "ferromagnetic", "kind_of_order_is_decided_in_this_method": false, "net_moment_μB_per_formula_unit": 0.43, "magnetisation_T": 0.025, "site_moments_μB": {"Y": 0.03}, "spin_polarisation_at_fermi_level_percent": 26, "with_spin_orbit": {"net_spin_moment_μB_per_formula_unit": 0.61}, "without_it_on_the_same_k_points": {"net_spin_moment_μB_per_formula_unit": 0.63}}, "structure": {"cell": {"a": 9.845, "b": 5.683, "c": 14.728, "beta": 103.06}, "sites": [["Y", "8f", 0.0448, 0.082, 0.8899], ["Hf", "8f", 0.1099, 0.408, 0.0814], ["Hf", "8f", 0.2274, 0.4195, 0.4187], ["Al", "4e", 0, 0.432, 0.25], ["Al", "8f", 0.2424, 0.1571, 0.2509], ["N", "4c", 0.25, 0.25, 0], ["N", "8f", 0.0855, 0.2565, 0.4999]], "relaxed_in": "r²SCAN", "starting_structure": "a calculated one from the Open Quantum Materials Database"}, "ground_state": {"method": "r²SCAN", "program": "dft", "energy_above_hull_meV_per_atom": 24}, "notes_on_the_results": {"notes": ["The magnetic order is undecided, since no order with opposed spins was tried. The values are for parallel spins. The pairs that N bridges at over 140° are Y–N–Y at 4.96 Å (180°). DFT often gives a metal weak moments that the real one lacks, so this one's may not be real.", "Its states at the Fermi level have no value with spin–orbit coupling, since the ground state and the further runs with it and without it don't all have the same net moment, which may or may not be the coupling's doing."]}}